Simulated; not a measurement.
{"formula": "NiPtCuGa", "space_group": "Pmmm", "property": "phonon-limited electrical resistivity", "method": {"name": "Harmonic phonons and their coupling to the electrons by linear response in r²SCAN, without spin–orbit coupling, and then the Boltzmann equation, whose result our own script scales to the converged plasma energy", "program": "dft", "known_error": "In our tests it gave 0.35 to 1.6 times the measured resistivities of 37 compounds, and typically 0.85 times."}, "notes": ["Ni and Pt are ordered here on sites with like surroundings, over which a real sample may mix them at random. The resistivity is the ordered model's. Scattering by disorder is left out, and can far outweigh the phonons', so the disordered alloy's may be many times higher.", "The mesh of phonons stands for a supercell 11 Å wide. The electrons' smearing of 0.4 eV, with which the phonons were calculated, can hide a weak charge-density wave. For the sums over the Fermi surface, the phonons and their coupling were interpolated onto a much denser mesh.", "The resistivity that is given without an axis is the inverse of the conductivity's mean over directions, the mean free path is a mean too, and the plasma energy a root mean square.", "Spin–orbit coupling is left out, which may matter with Pt.", "In our tests on 20 superconductors, λ in r²SCAN was typically 1.5 times the value inferred from experiment."], "values": {"resistivity_300K_microohm_cm": 12, "resistivity_by_axis_300K_microohm_cm": {"a": 9.4, "b": 16, "c": 12}, "resistivity_rise_300K_percent_per_K": 0.35, "resistivity_77K_microohm_cm": 2.1, "resistivity_of_8nm_wire_along_best_of_three_axes_300K_microohm_cm": 24, "current_weighted_mean_free_path_300K_nm": 15, "drude_lifetime_300K_fs": 25, "electronic_thermal_conductivity_by_wiedemann_franz_300K_W_per_m_K": 63, "plasma_energy_eV": 4.1, "plasma_energy_by_axis_eV": {"a": 4.9, "b": 3.4, "c": 3.9}, "root_mean_square_fermi_speed_1e6_m_per_s": 0.55, "states_of_both_spins_at_fermi_level_per_eV_per_atom": 0.28, "electron_phonon_coupling_lambda": 0.16, "transport_electron_phonon_coupling": 0.19, "phonon_energy_below_which_half_of_the_transport_coupling_lies_meV": 13, "phonon_energy_below_which_half_of_the_resistivity_at_77K_lies_meV": 11}, "structure": {"cell": {"a": 3.561, "b": 3.777, "c": 3.785}, "sites": [["Ni", "1a", 0, 0, 0], ["Pt", "1g", 0, 0.5, 0.5], ["Cu", "1d", 0.5, 0, 0.5], ["Ga", "1f", 0.5, 0.5, 0]], "relaxed_in": "r²SCAN", "starting_structure": "a calculated one from the Alexandria database"}, "ground_state": {"method": "r²SCAN", "program": "dft", "energy_above_hull_meV_per_atom": 0, "magnetic_order": "none"}, "notes_on_the_results": {"notes": ["In μΩ cm, the resistivity is 1207 times the transport coupling, λ_tr, over the square of the plasma energy in eV, times 0.97 for how fully 300 K excites the phonons, and times 0.91 for the rest: the current favours the states that scatter least, and the bands change within kT of the Fermi level. The rise with temperature and the value at 77 K are by Ziman's formula, which at 77 K lay 10 to 80% above the full Boltzmann equation in our tests.", "The wire is a square one along a, the best of three directions at right angles, whose walls scatter every electron diffusely. Wires in other directions may differ: in our two tests on cubic metals, they gave up to 7% more in NiAl, and about twice as much in ReO₃.", "The mean free path isn't scaled to the converged plasma energy, and its convergence with the mesh for the Fermi surface wasn't checked. With an eighth of the points on the mesh for the Fermi surface, the resistivity comes out 3% lower, and changes by up to 4% along single directions, and the wire's differs by 1%. The full mesh's density of states is within 3% of the converged one. The phonons' own mesh wasn't refined. At q = (0, 0, 0.5), q = (0, 0.5, 0), q = (0, 0.5, 0.5), q = (0.5, 0, 0.5), q = (0.5, 0.5, 0) and q = (0.5, 0.5, 0.5) in the reciprocal axes of the cell that is given, where a distortion would double the primitive cell, the phonons are merely interpolated, so an instability there could be missed."]}, "run_times": {"this_property": ["r²SCAN single point (4 atoms, 180 k-points): 6 s on 4 vCPUs (Intel Xeon).", "r²SCAN relaxation (4 atoms, 686 k-points, 4 steps): 15 s on 4 vCPUs (Intel Xeon).", "r²SCAN relaxation (4 atoms, 4,056 k-points, 4 steps): 19 s on 16 vCPUs (Intel Xeon).", "r²SCAN DFPT electron–phonon coupling with its ground state, Boltzmann resistivity and Eliashberg equations (4 atoms, 972 k-points, 36-point q-mesh, 18,432-point fine k- and q-mesh): 9.8 min on 60 vCPUs (Intel Xeon).", "Together these used 9.9 vCPU-hours."]}}